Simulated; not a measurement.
{"formula": "SrNiGaGe2", "space_group": "I-4m2", "property": "relaxed structure and formation energy", "method": {"name": "r²SCAN", "program": "dft", "known_error": "On alloys and other crystals with few anions or none in our tests, it missed measured formation enthalpies by 0.05 eV per atom and volumes by 1.5% on average. Its competing phases and elements may have used any of our builds. Put on one zero, their energies agreed within 0.13 meV per atom in nine of ten, but about one magnetic run in fifty ended in another state."}, "notes": ["A learned potential took the relaxation's first steps, and DFT finished it. No distortion of lower symmetry was looked for, except any that an order of spins or orbitals brings, so the crystal may be unstable against one.", "The hull is built from a list of measured and predicted phases of these elements, in the same method. Most of those were relaxed by a learned potential and then loosely by DFT, which in a few left the potential's cell as it was.", "In our tests the cohesive energies of 22 transition metals missed by 0.4 eV per atom on average, and a compound carries its elements' errors in proportion.", "The states at the Fermi level are averaged over about 0.1 eV.", "Our list of phases has no other structure of this formula, so none was compared."], "structure": {"cell": {"a": 4.202, "c": 10.662}, "sites": [["Sr", "2a", 0, 0, 0], ["Ni", "2c", 0, 0.5, 0.25], ["Ga", "2d", 0, 0.5, 0.75], ["Ge", "4e", 0, 0, 0.3762]], "relaxed_in": "r²SCAN", "before_relaxation": {"source": "a calculated one from the Alexandria database", "space_group": "I-4m2", "cell": {"a": 4.257, "c": 10.732}, "sites": [["Sr", "2a", 0, 0, 0], ["Ni", "2c", 0, 0.5, 0.25], ["Ga", "2d", 0, 0.5, 0.75], ["Ge", "4e", 0, 0, 0.3769]]}}, "values": {"formation_energy_eV_per_atom": -0.422, "energy_above_hull_meV_per_atom": 95, "cohesive_energy_eV_per_atom": 3.83, "band_gap_eV": 0.0, "states_at_fermi_level_per_eV_per_atom": 0.31, "unenhanced_sommerfeld_coefficient_mJ_per_K2_per_mol_of_atoms": 0.73, "density_g_per_cm3": 6.37, "volume_Å3_per_atom": 18.83, "magnetic_order": "none", "dimensions_of_bonding": 3, "is_polar": false, "nearest_neighbours_Å": {"Ga–Ge": 2.5, "Ni–Ge": 2.5, "Sr–Ge": 3.25}, "neighbours": {"Sr": "8 Ge at 3.25 Å, 4 Ni at 3.39 Å and 4 Ga at 3.39 Å", "Ni": "4 Ge at 2.50 Å, 4 Ga at 2.97 Å and 4 Sr at 3.39 Å", "Ga": "4 Ge at 2.50 Å, 4 Ni at 2.97 Å and 4 Sr at 3.39 Å", "Ge": "2 Ni at 2.50 Å, 2 Ga at 2.50 Å, 1 Ge at 2.64 Å and 4 Sr at 3.25 Å"}, "lowest_mixture_of_other_formulas": [{"formula": "SrGe2", "space_group": "P-3m1", "share_of_atoms": 0.4, "formation_energy_eV_per_atom": -0.572, "structure_is_from": "the Materials Project"}, {"formula": "Ni2Ga3", "space_group": "P-3m1", "share_of_atoms": 0.333, "formation_energy_eV_per_atom": -0.426, "structure_is_from": "the Materials Project"}, {"formula": "SrNiGe2", "space_group": "Cmcm", "share_of_atoms": 0.267, "formation_energy_eV_per_atom": -0.547, "structure_is_from": "the Materials Project"}], "energy_above_that_mixture_meV_per_atom": 95}, "notes_on_the_results": {"notes": ["The formation energy is relative to fcc Sr (ferromagnetic in r²SCAN, unlike the real metal; the moments lower that metal by about 8 meV per Sr atom), ferromagnetic fcc Ni, α-Ga and diamond Ge.", "No lower state came from starting with parallel or opposed spins."]}, "run_times": {"relaxation_and_ground_state": ["The learned potential PET-OMat, first guess at the structure, which DFT may not use (5 atoms): 11 s on 4 vCPUs (AMD EPYC).", "r²SCAN single point, 10 runs: from 8 s (5 atoms, 400 k-points, light settings) to 38 s (10 atoms, 200 k-points, spin-polarised, light settings) on 4 vCPUs, summing to 2.8 min.", "r²SCAN single point (10 atoms, 288 k-points, spin-polarised, light settings): 12 s on 16 vCPUs (AMD EPYC).", "r²SCAN relaxation, 2 runs (5 atoms, 5 steps): 17 s (400 k-points) and 27 s (972 k-points) on 4 vCPUs.", "r²SCAN single point with band energies (5 atoms, 512 k-points, bands at 210 k-points): 22 s on 4 vCPUs (AMD EPYC).", "Together these used 19 vCPU-minutes."]}}